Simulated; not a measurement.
{"formula": "Ca2Co2RhIr2B4", "space_group": "Fmmm", "property": "relaxed structure and formation energy", "method": {"name": "r²SCAN", "program": "dft", "known_error": "On alloys and other crystals with few anions or none in our tests, it missed measured formation enthalpies by 0.05 eV per atom and volumes by 1.5% on average. Its competing phases and elements may have used any of our builds. Put on one zero, their energies agreed within 0.13 meV per atom in nine of ten, but about one magnetic run in fifty ended in another state."}, "notes": ["A learned potential took the relaxation's first steps, and DFT finished it. No distortion of lower symmetry was looked for, except any that an order of spins or orbitals brings, so the crystal may be unstable against one.", "The values with spin–orbit coupling rest on a further run, with no atom moved. All the others leave it out.", "The hull is built from a list of measured and predicted phases of these elements, in the same method. Most of those were relaxed by a learned potential and then loosely by DFT, which in a few left the potential's cell as it was.", "In our tests the cohesive energies of 22 transition metals missed by 0.4 eV per atom on average, and a compound carries its elements' errors in proportion.", "The states at the Fermi level are averaged over about 0.1 eV.", "Our list of phases has no other structure of this formula, so none was compared.", "r²SCAN puts the magnetic metals Cr, Fe and Co too low in energy beside many of their compounds, so one that has been made can seem unstable, most of all where that element is among its competing phases. In our tests, the formation energies of CoSb, Co₂P, Zr₂Co, HfCo₂, FeGe, FeSi and Cr₃Si lay about 0.1 to 0.2 eV per atom above measured ones, but those of Pt's alloys with Cr or Fe (CrPt₃, FePt, FePt₃ and Fe₃Pt) lay about as far below."], "structure": {"cell": {"a": 5.35, "b": 9.724, "c": 10.806}, "sites": [["Ca", "8i", 0, 0, 0.3547], ["Co", "8f", 0.25, 0.25, 0.25], ["Rh", "4a", 0, 0, 0], ["Ir", "8e", 0.25, 0.25, 0], ["B", "16m", 0, 0.1649, 0.1375]], "relaxed_in": "r²SCAN", "before_relaxation": {"source": "a calculated one from the Open Quantum Materials Database", "space_group": "Fmmm", "cell": {"a": 5.398, "b": 9.779, "c": 10.877}, "sites": [["Ca", "8i", 0, 0, 0.3548], ["Co", "8f", 0.25, 0.25, 0.25], ["Rh", "4a", 0, 0, 0], ["Ir", "8e", 0.25, 0.25, 0], ["B", "16m", 0, 0.1649, 0.1374]]}}, "values": {"formation_energy_eV_per_atom": -0.509, "energy_above_hull_meV_per_atom": 81, "cohesive_energy_eV_per_atom": 5.79, "band_gap_eV": 0.0, "states_at_fermi_level_per_eV_per_atom": 0.42, "unenhanced_sommerfeld_coefficient_mJ_per_K2_per_mol_of_atoms": 0.98, "density_g_per_cm3": 8.61, "volume_Å3_per_atom": 12.78, "magnetic_order": "none", "formation_energy_with_spin_orbit_eV_per_atom": -0.504, "band_gap_with_spin_orbit_eV": 0.0, "states_at_fermi_level_with_spin_orbit_per_eV_per_atom": 0.45, "dimensions_of_bonding": 3, "is_polar": false, "nearest_neighbours_Å": {"Co–B": 1.99, "Ir–B": 2.16, "Rh–B": 2.19, "Ca–B": 2.84}, "neighbours": {"Ca": "8 B (2 at 2.84, 4 at 3.12 and 2 at 3.26 Å), 4 Co at 3.00 Å, 2 Rh at 3.10 Å, 3 Ca (1 at 3.14 and 2 at 3.50 Å) and 4 Ir at 3.19 Å", "Co": "4 B at 1.99 Å, 2 Co at 2.68 Å, 2 Ir at 2.70 Å and 4 Ca at 3.00 Å", "Rh": "4 B at 2.19 Å, 4 Ir at 2.77 Å and 4 Ca at 3.10 Å", "Ir": "4 B at 2.16 Å, 2 Ir at 2.68 Å, 2 Co at 2.70 Å, 2 Rh at 2.77 Å and 4 Ca at 3.19 Å", "B": "2 Co at 1.99 Å, 2 Ir at 2.16 Å, 1 Rh at 2.19 Å and 3 Ca (1 at 2.84 and 2 at 3.12 Å)"}, "shortest_distances_of_other_pairs_Å": {"Co–Rh": 3.87}, "lowest_mixture_of_other_formulas": [{"formula": "CaIr2B2", "space_group": "Fddd", "share_of_atoms": 0.455, "formation_energy_eV_per_atom": -0.779, "structure_is_from": "the Materials Project"}, {"formula": "CaCo2B2", "space_group": "I4/mmm", "share_of_atoms": 0.227, "formation_energy_eV_per_atom": -0.346, "structure_is_from": "OQMD"}, {"formula": "CaRh2B2", "space_group": "Fddd", "share_of_atoms": 0.227, "formation_energy_eV_per_atom": -0.696, "structure_is_from": "the Materials Project"}, {"formula": "Co", "share_of_atoms": 0.091}], "energy_above_that_mixture_meV_per_atom": 81}, "notes_on_the_results": {"notes": ["The formation energy is relative to fcc Ca, ferromagnetic fcc Co (lower in r²SCAN than its usual form), fcc Rh, fcc Ir and α-rhombohedral B.", "No lower state came from starting with parallel or opposed spins."]}, "run_times": {"relaxation_and_ground_state": ["The learned potential PET-OMat, first guess at the structure, which DFT may not use (11 atoms): 8 s on 4 vCPUs (Intel Xeon).", "r²SCAN single point, 7 runs (11 atoms): from 12 s (240 k-points, light settings) to 44 s (240 k-points, spin-polarised, light settings) on 4 vCPUs, summing to 3.0 min.", "r²SCAN single point, 5 runs: from 10 s (11 atoms, 9×9×9 k-mesh) to 24 s (22 atoms, 120 k-points, spin-polarised, light settings) on 16 vCPUs, summing to 92 s.", "r²SCAN relaxation (11 atoms, 256 k-points, 5 steps): 12 s on 16 vCPUs (AMD EPYC).", "r²SCAN single point with band energies (11 atoms, 320 k-points, bands at 264 k-points): 16 s on 16 vCPUs (AMD EPYC).", "r²SCAN single point with density of states (11 atoms, 162 k-points, 1,296-point k-mesh for the density of states): 11 s on 16 vCPUs (AMD EPYC).", "r²SCAN+SOC single point with density of states (11 atoms, 162 k-points, 1,296-point k-mesh for the density of states): 22 s on 16 vCPUs (AMD EPYC).", "Together these used 53 vCPU-minutes."]}}